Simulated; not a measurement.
{"formula": "MnFe3O5", "space_group": "Cmcm", "property": "refractive index and optical absorption", "method": {"name": "r²SCAN+U by independent particles, moved to HSE06's gap, without excitons, local fields, phonons or spin–orbit coupling", "program": "dft", "known_error": "We have no test on magnets, and in our tests on 54 other crystals with direct gaps over 1.2 eV, it missed the refractive index measured below the gap by 3% on average."}, "notes": ["Those differ slightly, which adds to the error of any difference between the runs, and can by itself fail a check.", "In a magnet one shift for all transitions is crude, and those within an ion's own shell, which colour many such crystals, are missing. Its magnetic order, with its orbitals, has less symmetry than the given structure, and so adds to any difference between polarisations. Domains, or warmth, would average that part out.", "The onsets share the error of HSE06's gap. In our tests on 44 magnetic insulators of 3d metals, HSE06 missed the measured gap, mostly an edge of absorption, by 0.7 eV on average, and was usually too wide.", "The remaining notes are on the crystal's structure and ground state.", "In our tests on oxides, the gap in r²SCAN with a U missed measured ones by 0.5 eV on average, and was about as often too wide as too narrow.", "r²SCAN+U can choose the wrong magnetic order, or give one to a crystal that really has none."], "caution": "Some of these results are doubtful; see the notes after them.", "values": {"refractive_index_at_long_wavelengths": 2.44, "electronic_permittivity": 5.94, "refractive_index_at_589_nm": 2.42, "refractive_index_at_589_nm_by_polarisation": {"along a": 2.67, "along b": 2.34, "along c": 2.48}, "birefringence_at_long_wavelengths": 0.177, "birefringence_at_589_nm": 0.417, "abbe_number": null, "onset_of_direct_absorption_at_1_per_μm_eV": 1.85, "onset_above_band_gap_eV": 0.13, "onset_of_direct_absorption_at_10_per_μm_eV": 1.96, "direct_absorption_at_589_nm_per_μm": 14, "efficiency_of_an_ideal_solar_cell_0.5_μm_thick_by_direct_absorption_percent": 24.8}, "structure": {"cell": {"a": 2.947, "b": 9.951, "c": 12.567}, "sites": [["Mn", "4c", 0, 0.4868, 0.25], ["Fe", "4a", 0, 0, 0], ["Fe", "8f", 0, 0.2622, 0.6127], ["O", "4c", 0, 0.8319, 0.25], ["O", "8f", 0, 0.0983, 0.1411], ["O", "8f", 0, 0.3501, 0.0475]], "relaxed_in": "r²SCAN+U (U = 1.7 eV on Mn and 2.5 eV on Fe)", "starting_structure": "a calculated one from the Open Quantum Materials Database"}, "ground_state": {"method": "r²SCAN+U", "program": "dft", "energy_above_hull_meV_per_atom": 52, "magnetic_order": "antiferromagnetic", "kind_of_order_is_decided_in_this_method": false}, "notes_on_the_results": {"notes": ["Every transition is moved up by 0.45 eV, which makes the least direct gap 1.72 eV, as in HSE06. That is also its band gap.", "The transition across r²SCAN+U's least direct gap is forbidden or nearly so: its Kane energy 2|p|²/m is under 0.01 eV. No transition at that point up to 3.0 eV higher has a mean Kane energy of 1 eV.", "Some polarisation reaches 1 per μm at 1.81 eV, and at 1.96 eV all of them do, a spread of 0.15 eV. By axis, it is first reached at 1.94 eV along a, 1.81 eV along b and 1.87 eV along c.", "Up to 9 eV, the mean ε₂, smoothed, has peaks of 3.0 at 2.0 eV, 2.4 at 2.9 eV, 5.1 at 4.7 eV and 4.2 at 6.9 eV.", "Light of 589 nm lies above the direct gap, so the index there is the real part of a complex one, which we haven't tested and which can change fast with the wavelength. The mean index doesn't rise from 656 nm to 486, where it is 3.07 and 2.69, so it has no Abbe number.", "Sunlight (AM1.5G) offers 22.1 mA/cm² above the band gap of 1.71 eV, of which a film 500 nm thick on a mirror, with no reflection at its front, absorbs 19.1. With only the radiative loss of a perfect absorber with that gap, a film's efficiency would be 24.8%.", "The order of its spins splits polarisations that the given structure makes alike, so the spread of the onsets is unsure, and the birefringence may owe something to that order.", "The remaining notes are on the crystal's structure and ground state.", "The lowest calculated mixture of competing phases rests on the fitted energy of Fe, with which that metal's compounds are usually off by 0.1 eV for each of its atoms, and seldom by over 0.3. Alloys and other metal-rich compounds of Fe are left out in r²SCAN+U, and one of them might lower the mixture.", "The magnetic order is undecided, since the lowest states are too close to rank with confidence.", "The gap depends on the order: in r²SCAN+U and on the same k-points, another state, with a net moment of 1.0 μB per formula unit, has a gap that is 0.69 eV narrower.", "In its magnetic order, a distortion strains the crystal by up to 0.3% and shifts atoms by up to 0.04 Å, which is averaged out in the structure that is given."]}, "run_times": {"this_property": ["HSE06 single point with band energies (36 atoms, 20 k-points, bands at 3 k-points, spin-polarised): 1.8 min on 16 vCPUs (AMD EPYC).", "PBEsol+U single point (36 atoms, 10 k-points, spin-polarised): 9 s on 16 vCPUs (Intel Xeon).", "PBEsol+U single point (36 atoms, 10 k-points, spin-polarised): 32 s on 4 vCPUs (Intel Xeon 6975P-C).", "PBEsol+U search for the lowest filling of the orbitals (36 atoms, 10 k-points, spin-polarised, light settings): 92 s on 4 vCPUs (AMD EPYC 9R45).", "HSE06 single point with band energies (36 atoms, 20 k-points, bands at 3 k-points, spin-polarised): 14 min on 16 vCPUs (Intel Xeon).", "r²SCAN+U single point with independent-particle optics, 2 runs (36 atoms, 162 k-points, spin-polarised): 4.1 min (1 k-point for the optics, 124 empty bands) and 40 min (169 empty bands) on 16 vCPUs (AMD EPYC).", "Together these used 16 vCPU-hours."]}}